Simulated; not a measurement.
{"formula": "MnSc2CrO6", "space_group": "P2_1/c", "property": "infrared spectrum", "method": {"name": "r²SCAN+U (U = 1.7 eV on Mn and 1 eV on Cr), from the harmonic vibrations at Γ and the Born charges, with those charges from Berry phases, and with the electronic permittivity in HSE06", "program": "dft", "known_error": "In our tests of r²SCAN on 200 measured infrared and Raman lines of 41 crystals, half of the frequencies were within 1.6% and nine in ten within 7%, soft ones worst, but no intensity was compared with a measurement; none of those tests was on a magnet."}, "notes": ["In our tests HSE06's electronic permittivity was 5% below the measured one in MnO, and 7 to 25% below PBEsol+U's in four oxides.", "By symmetry, the optical modes are 12Ag + 12Bg, seen in Raman spectra alone; and 17Au + 16Bu, seen in infrared spectra alone.", "Only a few kinds of bond are examined in naming a mode's motion, so it may also stretch others.", "The lines are at their harmonic, transverse frequencies. Stability away from Γ wasn't calculated. Intensities are areas, averaged over directions and for a mole of the formula as it's written. A relative one has the largest as 100, and is null where symmetry forbids the line. Brackets give the direction of the field that is absorbed. Only the main shares of the kinetic energy are given.", "The remaining notes are on the crystal's structure and ground state.", "In our tests on oxides, the gap in r²SCAN with a U missed measured ones by 0.5 eV on average, and was about as often too wide as too narrow.", "r²SCAN+U can choose the wrong magnetic order, or give one to a crystal that really has none."], "caution": "Some of these results are doubtful; see the notes after them.", "values": {"infrared_active_lines": 33, "strongest_line_cm-1": 508, "its_intensity_km_per_mol": 1074, "total_intensity_km_per_mol": 9762, "highest_polar_longitudinal_frequency_cm-1": 782, "lines": [{"frequency_cm-1": 129, "symmetry": "Au (∥ b)", "relative_intensity": 0, "raman_active": false, "kinetic_energy": "Mn 40%, O 30%, Sc 17%"}, {"frequency_cm-1": 151, "symmetry": "Bu (⊥ b)", "relative_intensity": 16, "raman_active": false, "kinetic_energy": "O 44%, Mn 33%, Cr 19%"}, {"frequency_cm-1": 174, "symmetry": "Au (∥ b)", "relative_intensity": 0, "raman_active": false, "kinetic_energy": "Mn 60%, Sc 18%"}, {"frequency_cm-1": 176, "symmetry": "Bg", "relative_intensity": null, "raman_active": true, "kinetic_energy": "O 62%, Sc 38%"}, {"frequency_cm-1": 177, "symmetry": "Ag", "relative_intensity": null, "raman_active": true, "kinetic_energy": "Sc 71%, O 29%"}, {"frequency_cm-1": 180, "symmetry": "Bu (⊥ b)", "relative_intensity": 10, "raman_active": false, "kinetic_energy": "Mn 69%"}, {"frequency_cm-1": 189, "symmetry": "Ag", "relative_intensity": null, "raman_active": true, "kinetic_energy": "Sc 57%, O 43%"}, {"frequency_cm-1": 193, "symmetry": "Bg", "relative_intensity": null, "raman_active": true, "kinetic_energy": "Sc 83%, O 17%"}, {"frequency_cm-1": 212, "symmetry": "Au (∥ b)", "relative_intensity": 9, "raman_active": false, "kinetic_energy": "Sc 66%, Cr 19%"}, {"frequency_cm-1": 237, "symmetry": "Bu (⊥ b)", "relative_intensity": 6, "raman_active": false, "kinetic_energy": "Sc 41%, Cr 32%"}, {"frequency_cm-1": 238, "symmetry": "Au (∥ b)", "relative_intensity": 0, "raman_active": false, "kinetic_energy": "O 34%, Sc 31%, Mn 24%"}, {"frequency_cm-1": 246, "symmetry": "Ag", "relative_intensity": null, "raman_active": true, "kinetic_energy": "O 51%, Sc 49%"}, {"frequency_cm-1": 249, "symmetry": "Au (∥ b)", "relative_intensity": 0, "raman_active": false, "kinetic_energy": "Cr 46%, Mn 22%, O 21%"}, {"frequency_cm-1": 250, "symmetry": "Bu (⊥ b)", "relative_intensity": 71, "raman_active": false, "kinetic_energy": "Sc 42%, O 31%, Cr 15%"}, {"frequency_cm-1": 255, "symmetry": "Au (∥ b)", "relative_intensity": 27, "raman_active": false, "kinetic_energy": "Sc 42%, Cr 29%, O 20%"}, {"frequency_cm-1": 268, "symmetry": "Bu (⊥ b)", "relative_intensity": 44, "raman_active": false, "kinetic_energy": "Sc 53%, O 17%, Mn 17%"}, {"frequency_cm-1": 294, "symmetry": "Bg", "relative_intensity": null, "raman_active": true, "kinetic_energy": "O 64%, Sc 36%"}, {"frequency_cm-1": 305, "symmetry": "Ag", "relative_intensity": null, "raman_active": true, "kinetic_energy": "O 74%, Sc 26%"}, {"frequency_cm-1": 307, "symmetry": "Au (∥ b)", "relative_intensity": 0, "raman_active": false, "kinetic_energy": "O 72%"}, {"frequency_cm-1": 320, "symmetry": "Au (∥ b)", "relative_intensity": 25, "raman_active": false, "kinetic_energy": "O 63%, Cr 16%"}, {"frequency_cm-1": 321, "symmetry": "Bg", "relative_intensity": null, "raman_active": true, "kinetic_energy": "Sc 82%, O 18%"}, {"frequency_cm-1": 333, "symmetry": "Ag", "relative_intensity": null, "raman_active": true, "kinetic_energy": "Sc 54%, O 46%"}, {"frequency_cm-1": 336, "symmetry": "Bu (⊥ b)", "relative_intensity": 8, "raman_active": false, "kinetic_energy": "Cr 55%, O 27%"}, {"frequency_cm-1": 346, "symmetry": "Au (∥ b)", "relative_intensity": 19, "raman_active": false, "kinetic_energy": "O 79%, Cr 16%"}, {"frequency_cm-1": 360, "symmetry": "Bu (⊥ b)", "relative_intensity": 79, "raman_active": false, "kinetic_energy": "O 65%, Mn 20%"}, {"frequency_cm-1": 360, "symmetry": "Ag", "relative_intensity": null, "raman_active": true, "kinetic_energy": "O 68%, Sc 32%"}, {"frequency_cm-1": 362, "symmetry": "Bg", "relative_intensity": null, "raman_active": true, "kinetic_energy": "O 84%, Sc 16%"}, {"frequency_cm-1": 376, "symmetry": "Au (∥ b)", "relative_intensity": 10, "raman_active": false, "kinetic_energy": "Cr 38%, Mn 30%, O 28%"}, {"frequency_cm-1": 385, "symmetry": "Bg", "relative_intensity": null, "raman_active": true, "kinetic_energy": "O 92%"}, {"frequency_cm-1": 387, "symmetry": "Bu (⊥ b)", "relative_intensity": 18, "raman_active": false, "kinetic_energy": "O 47%, Cr 19%, Sc 18%"}, {"frequency_cm-1": 403, "symmetry": "Bu (⊥ b)", "relative_intensity": 24, "raman_active": false, "kinetic_energy": "O 43%, Cr 35%"}, {"frequency_cm-1": 411, "symmetry": "Au (∥ b)", "relative_intensity": 26, "raman_active": false, "kinetic_energy": "O 49%, Sc 23%"}, {"frequency_cm-1": 421, "symmetry": "Bu (⊥ b)", "relative_intensity": 21, "raman_active": false, "kinetic_energy": "O 60%, Sc 27%"}, {"frequency_cm-1": 437, "symmetry": "Bg", "relative_intensity": null, "raman_active": true, "kinetic_energy": "O 87%"}, {"frequency_cm-1": 443, "symmetry": "Ag", "relative_intensity": null, "raman_active": true, "kinetic_energy": "O 95%"}, {"frequency_cm-1": 443, "symmetry": "Au (∥ b)", "relative_intensity": 40, "raman_active": false, "kinetic_energy": "O 38%, Cr 24%, Sc 21%"}, {"frequency_cm-1": 473, "symmetry": "Bu (⊥ b)", "relative_intensity": 69, "raman_active": false, "kinetic_energy": "O 54%, Cr 25%", "motion": "stretches Cr–O"}, {"frequency_cm-1": 485, "symmetry": "Ag", "relative_intensity": null, "raman_active": true, "kinetic_energy": "O 99%"}, {"frequency_cm-1": 487, "symmetry": "Au (∥ b)", "relative_intensity": 12, "raman_active": false, "kinetic_energy": "O 76%"}, {"frequency_cm-1": 496, "symmetry": "Bu (⊥ b)", "relative_intensity": 41, "raman_active": false, "kinetic_energy": "O 74%, Cr 16%"}, {"frequency_cm-1": 500, "symmetry": "Ag", "relative_intensity": null, "raman_active": true, "kinetic_energy": "O 100%"}, {"frequency_cm-1": 508, "symmetry": "Au (∥ b)", "relative_intensity": 100, "raman_active": false, "kinetic_energy": "O 80%"}, {"frequency_cm-1": 517, "symmetry": "Ag", "relative_intensity": null, "raman_active": true, "kinetic_energy": "O 97%"}, {"frequency_cm-1": 518, "symmetry": "Bg", "relative_intensity": null, "raman_active": true, "kinetic_energy": "O 98%", "motion": "stretches Mn–O"}, {"frequency_cm-1": 528, "symmetry": "Bu (⊥ b)", "relative_intensity": 84, "raman_active": false, "kinetic_energy": "O 83%"}, {"frequency_cm-1": 540, "symmetry": "Bg", "relative_intensity": null, "raman_active": true, "kinetic_energy": "O 98%", "motion": "stretches Cr–O"}, {"frequency_cm-1": 563, "symmetry": "Bu (⊥ b)", "relative_intensity": 10, "raman_active": false, "kinetic_energy": "O 80%, Mn 18%", "motion": "stretches Mn–O"}, {"frequency_cm-1": 571, "symmetry": "Ag", "relative_intensity": null, "raman_active": true, "kinetic_energy": "O 99%", "motion": "stretches Cr–O"}, {"frequency_cm-1": 573, "symmetry": "Au (∥ b)", "relative_intensity": 32, "raman_active": false, "kinetic_energy": "O 89%", "motion": "stretches Mn–O and Cr–O"}, {"frequency_cm-1": 602, "symmetry": "Au (∥ b)", "relative_intensity": 2, "raman_active": false, "kinetic_energy": "O 84%", "motion": "stretches Cr–O"}, {"frequency_cm-1": 606, "symmetry": "Bu (⊥ b)", "relative_intensity": 13, "raman_active": false, "kinetic_energy": "O 95%"}, {"frequency_cm-1": 612, "symmetry": "Bg", "relative_intensity": null, "raman_active": true, "kinetic_energy": "O 82%, Sc 18%"}, {"frequency_cm-1": 613, "symmetry": "Bg", "relative_intensity": null, "raman_active": true, "kinetic_energy": "O 99%"}, {"frequency_cm-1": 632, "symmetry": "Bu (⊥ b)", "relative_intensity": 49, "raman_active": false, "kinetic_energy": "O 92%", "motion": "stretches Mn–O and Cr–O"}, {"frequency_cm-1": 636, "symmetry": "Au (∥ b)", "relative_intensity": 44, "raman_active": false, "kinetic_energy": "O 80%", "motion": "stretches Mn–O"}, {"frequency_cm-1": 674, "symmetry": "Ag", "relative_intensity": null, "raman_active": true, "kinetic_energy": "O 100%", "motion": "stretches Mn–O and Cr–O"}, {"frequency_cm-1": 684, "symmetry": "Bg", "relative_intensity": null, "raman_active": true, "kinetic_energy": "O 100%", "motion": "stretches Mn–O and Cr–O"}]}, "structure": {"cell": {"a": 4.953, "b": 5.276, "c": 9.461, "beta": 123.51}, "sites": [["Cr", "2a", 0, 0, 0], ["Mn", "2d", 0.5, 0, 0.5], ["Sc", "4e", 0.226, 0.068, 0.7566], ["O", "4e", 0.1123, 0.1982, 0.4147], ["O", "4e", 0.24, 0.7015, 0.4295], ["O", "4e", 0.382, 0.0728, 0.2322]], "relaxed_in": "r²SCAN+U (U = 1.7 eV on Mn and 1 eV on Cr)", "starting_structure": "a guess, made by putting other elements into a known structure and scaling its cell"}, "ground_state": {"method": "r²SCAN+U", "program": "dft", "energy_above_hull_meV_per_atom": 39, "magnetic_order": "antiferromagnetic"}, "notes_on_the_results": {"notes": ["The second strongest line, at 528 cm⁻¹, is 84% as strong as the strongest, so a small error could make them change places.", "The Born charges, as means over directions and each element's atoms, are 3.08 for Cr, 3.38 for Mn, 3.90 for Sc and −2.38 for O. A line's dipole needn't follow from the mean Born charges, since their principal values run from 2.63 to 3.86 for Mn and from −3.23 to −1.65 for O."]}, "run_times": {"this_property": ["r²SCAN+U finite-difference Γ-point phonons with their ground state (20 atoms, 72 k-points, spin-polarised): 21 min on 16 vCPUs (Intel Xeon).", "r²SCAN+U single point with Berry-phase polarisation, 31 runs (20 atoms, 144 k-points, spin-polarised): 18 to 91 s each on 16 vCPUs, summing to 22 min.", "HSE06 single point (20 atoms, 24 k-points, spin-polarised): 2.6 min on 16 vCPUs (AMD EPYC).", "HSE06 DFPT permittivity and Born charges with their ground state (20 atoms, 24 k-points, further k-points of its own for the field's response, spin-polarised): 6.8 min on 32 vCPUs (Intel Xeon).", "Together these used 16 vCPU-hours."]}}